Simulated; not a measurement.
{"formula": "BaCaAg2P2", "space_group": "P-3m1", "property": "infrared spectrum", "method": {"name": "r²SCAN, from the harmonic vibrations at Γ and the Born charges", "program": "dft", "known_error": "In our tests of r²SCAN on 200 measured infrared and Raman lines of 41 crystals, half of the frequencies were within 1.6% and nine in ten within 7%, soft ones worst, but no intensity was compared with a measurement."}, "notes": ["By symmetry, the optical modes are 2A1g + 2Eg, seen in Raman spectra alone; and 3A2u + 3Eu, seen in infrared spectra alone.", "Only a few kinds of bond are examined in naming a mode's motion, so it may also stretch others.", "The lines are at their harmonic, transverse frequencies. Stability away from Γ wasn't calculated. Intensities are areas, averaged over directions and for a mole of the formula as it's written. A relative one has the largest as 100, and is null where symmetry forbids the line. Brackets give the direction of the field that is absorbed. Only the main shares of the kinetic energy are given."], "caution": "Some of these results are doubtful; see the notes after them.", "values": {"infrared_active_lines": 6, "strongest_line_cm-1": null}, "structure": {"cell": {"a": 4.416, "c": 8.282}, "sites": [["Ba", "1a", 0, 0, 0], ["Ca", "1b", 0, 0, 0.5], ["Ag", "2d", "1/3", "2/3", 0.2839], ["P", "2d", "1/3", "2/3", 0.7288]], "relaxed_in": "r²SCAN", "starting_structure": "a calculated one from the Alexandria database"}, "ground_state": {"method": "r²SCAN", "program": "dft", "energy_above_hull_meV_per_atom": 11, "magnetic_order": "none"}, "notes_on_the_results": {"notes": ["In r²SCAN the gap is only 0.26 eV, under the 0.3 eV that we ask of an infrared spectrum. So the spectrum's numbers are only as calculated, and none but the number of lines counts as a value.", "The Born charges, as means over directions and each element's atoms, are 2.86 for Ba, 2.42 for Ca, 0.64 for Ag and −3.28 for P. A line's dipole needn't follow from the mean Born charges, since their principal values run from 2.43 to 3.72 for Ba and from 0.17 to 0.87 for Ag.", "The remaining notes are on the crystal's structure and ground state.", "In r²SCAN, a gap as narrow as this crystal's is often half the real one, or less."]}, "run_times": {"this_property": ["r²SCAN DFPT Γ-point phonons, permittivity and Born charges with their ground state (6 atoms, 375 k-points, further k-points of its own for the field's response): 53 s on 16 vCPUs (AMD EPYC)."]}}